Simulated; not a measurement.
{"formula": "C17H11Cl6NO4", "space_group": "P-1", "property": "relaxed structure and formation energy", "method": {"name": "r²SCAN+rVV10", "program": "dft", "known_error": "On molecular and organic crystals with hydrogen in our tests, none with a Hubbard U, it put 14 formation energies 0.1 eV per atom below their measured enthalpies, and made volumes 5% too small, on average. Its competing phases and elements may have used any of our builds. Put on one zero, their energies agreed within 0.13 meV per atom in nine of ten, but about one magnetic run in fifty ended in another state."}, "notes": ["The hull is built from a list of measured and predicted phases of these elements, in the same method. Most of those were relaxed by a learned potential and then loosely by DFT, which in a few left the potential's cell as it was.", "The formation energy leaves out zero-point energy, which matters with so much hydrogen.", "The cohesive energy is relative to free atoms, and not to free molecules.", "An organic compound can lie far above the hull and still keep, since its bonds change only over high barriers.", "The groups are judged by their atoms' distances, and leave out bonds to metals.", "A label such as C1 counts that element's sites, in the structure's order.", "The formation energy is relative to graphite, H₂ molecules, O₂ molecules, N₂ molecules and Cl₂ molecules.", "Our list of phases has no other structure of this formula, so none was compared.", "In a crystal of molecules, the gap in r²SCAN+rVV10 was typically 35 to 45% narrower than by G₀W₀ in our tests."], "structure": {"cell": {"a": 8.922, "b": 11.204, "c": 11.139, "alpha": 119.8, "beta": 93.32, "gamma": 90.36}, "sites": [["C", "2i", 0.028, 0.1294, 0.3382], ["C", "2i", 0.0968, 0.4424, 0.6886], ["C", "2i", 0.1016, 0.2839, 0.5779], ["C", "2i", 0.1117, 0.8165, 0.3789], ["C", "2i", 0.1917, 0.5033, 0.6163], ["C", "2i", 0.1945, 0.4491, 0.8072], ["C", "2i", 0.2557, 0.0648, 0.0372], ["C", "2i", 0.2564, 0.1862, 0.0322], ["C", "2i", 0.2794, 0.2904, 0.5959], ["C", "2i", 0.2731, 0.6377, 0.7175], ["C", "2i", 0.3035, 0.3599, 0.7518], ["C", "2i", 0.3148, 0.3992, 0.5524], ["C", "2i", 0.3617, 0.0538, 0.1272], ["C", "2i", 0.3584, 0.295, 0.1142], ["C", "2i", 0.4614, 0.4799, 0.6184], ["C", "2i", 0.4628, 0.2789, 0.2021], ["C", "2i", 0.4664, 0.1591, 0.2103], ["H", "2i", 0.0175, 0.8602, 0.7484], ["H", "2i", 0.0486, 0.935, 0.6431], ["H", "2i", 0.1217, 0.5159, 0.5403], ["H", "2i", 0.1376, 0.0836, 0.3168], ["H", "2i", 0.1424, 0.9237, 0.415], ["H", "2i", 0.138, 0.7523, 0.271], ["H", "2i", 0.1732, 0.7815, 0.4424], ["H", "2i", 0.1777, 0.9798, 0.9714], ["H", "2i", 0.3122, 0.3507, 0.4398], ["H", "2i", 0.3586, 0.3882, 0.1077], ["H", "2i", 0.4516, 0.8515, 0.7207], ["O", "2i", 0.0399, 0.2677, 0.4539], ["O", "2i", 0.048, 0.1895, 0.6109], ["O", "2i", 0.2193, 0.747, 0.7895], ["O", "2i", 0.413, 0.5608, 0.4078], ["N", "2i", 0.4276, 0.6142, 0.716], ["Cl", "2i", 0.081, 0.4876, 0.2727], ["Cl", "2i", 0.1294, 0.1996, 0.9167], ["Cl", "2i", 0.1803, 0.5654, 0.9766], ["Cl", "2i", 0.3637, 0.904, 0.1357], ["Cl", "2i", 0.3722, 0.1349, 0.5063], ["Cl", "2i", 0.4594, 0.3437, 0.8358]], "relaxed_in": "r²SCAN+rVV10", "before_relaxation": {"source": "a measured one from the Crystallography Open Database", "space_group": "P-1", "cell": {"a": 8.991, "b": 11.351, "c": 11.482, "alpha": 119.52, "beta": 94.51, "gamma": 90.23}, "sites": [["C", "2i", 0.0309, 0.1462, 0.3487], ["C", "2i", 0.0955, 0.4495, 0.6918], ["C", "2i", 0.0982, 0.2951, 0.5854], ["C", "2i", 0.1146, 0.8092, 0.3792], ["C", "2i", 0.189, 0.5109, 0.6241], ["C", "2i", 0.1949, 0.4539, 0.8068], ["C", "2i", 0.2588, 0.0614, 0.0417], ["C", "2i", 0.2609, 0.178, 0.0326], ["C", "2i", 0.2734, 0.3, 0.6025], ["C", "2i", 0.2731, 0.6424, 0.7225], ["C", "2i", 0.3003, 0.3677, 0.7542], ["C", "2i", 0.3098, 0.4081, 0.5613], ["C", "2i", 0.3606, 0.0545, 0.134], ["C", "2i", 0.3626, 0.2857, 0.1117], ["C", "2i", 0.4573, 0.4867, 0.6245], ["C", "2i", 0.4627, 0.2739, 0.2019], ["C", "2i", 0.4638, 0.1594, 0.2157], ["H", "2i", 0.0163, 0.8519, 0.7282], ["H", "2i", 0.0239, 0.9167, 0.6356], ["H", "2i", 0.127, 0.5203, 0.5553], ["H", "2i", 0.1314, 0.1183, 0.3327], ["H", "2i", 0.1383, 0.8774, 0.3564], ["H", "2i", 0.1484, 0.7237, 0.3134], ["H", "2i", 0.1634, 0.8337, 0.4661], ["H", "2i", 0.1906, 0.9896, 0.9872], ["H", "2i", 0.3017, 0.3681, 0.4633], ["H", "2i", 0.3631, 0.3635, 0.104], ["H", "2i", 0.4684, 0.8467, 0.7222], ["O", "2i", 0.0332, 0.2794, 0.4649], ["O", "2i", 0.0448, 0.2016, 0.618], ["O", "2i", 0.2222, 0.7493, 0.7941], ["O", "2i", 0.4198, 0.5533, 0.4002], ["N", "2i", 0.4258, 0.6194, 0.7183], ["Cl", "2i", 0.0793, 0.4803, 0.2708], ["Cl", "2i", 0.1362, 0.1886, 0.9153], ["Cl", "2i", 0.1807, 0.5656, 0.9717], ["Cl", "2i", 0.3603, 0.9099, 0.1486], ["Cl", "2i", 0.3621, 0.1465, 0.5153], ["Cl", "2i", 0.4554, 0.3478, 0.8357]]}}, "values": {"formation_energy_eV_per_atom": -0.226, "energy_above_hull_meV_per_atom": 298, "cohesive_energy_eV_per_atom": 4.86, "band_gap_eV": 4.02, "gap_is_direct": false, "least_direct_gap_eV": 4.04, "density_g_per_cm3": 1.74, "volume_Å3_per_atom": 12.36, "magnetic_order": "none", "covalent_groups_of_non_metals_per_formula_unit": {"C17H11Cl6NO4": 1}, "dimensions_of_bonding": 0, "is_polar": false, "nearest_neighbours_Å": {"C–H": 1.08, "C–O": 1.2, "C–C": 1.34, "C–N": 1.4, "C–Cl": 1.69}, "neighbours": {"C1 and C4": "3 H at 1.09 Å and 1 O at 1.44 Å", "C2 and C9": "3 C at 1.51 to 1.58 Å and 1 Cl at 1.75 to 1.76 Å", "C3": "2 O at 1.37 and 1.38 Å (114° apart) and 2 C at 1.58 Å", "C5 and C12": "1 H at 1.09 Å and 3 C at 1.51 to 1.56 Å", "C6 and C11": "2 C (1 at 1.34 and 1 at 1.51 Å) (107 to 108° apart) and 1 Cl at 1.69 Å", "C7, C14 and C17": "1 H at 1.08 Å and 2 C at 1.39 Å (C–C–C 118°)", "C8 and C13": "2 C at 1.39 Å (122° apart) and 1 Cl at 1.73 Å", "C10 and C15": "1 O at 1.20 to 1.21 Å, 1 N at 1.40 Å and 1 C at 1.51 Å", "C16": "2 C at 1.39 Å and 1 N at 1.42 Å", "H1, H2, H3, H4, H5, H6, H7, H8, H9, H10 and H11": "1 C at 1.08 to 1.09 Å", "O1 and O2": "2 C at 1.37 to 1.44 Å (116 to 117° apart)", "O3 and O4": "1 C at 1.20 to 1.21 Å", "N": "3 C (2 at 1.40 and 1 at 1.42 Å)", "Cl1, Cl2, Cl3, Cl4, Cl5 and Cl6": "1 C at 1.69 to 1.76 Å"}, "lowest_mixture_of_other_formulas": [{"formula": "C", "share_of_atoms": 0.397}, {"formula": "NH4(HCl)3Cl", "space_group": "R3c", "share_of_atoms": 0.308, "formation_energy_eV_per_atom": -0.674, "structure_is_by_analogy": true}, {"formula": "(H3O)Cl", "space_group": "R3m", "share_of_atoms": 0.128, "formation_energy_eV_per_atom": -0.969, "structure_is_from": "the Materials Project"}, {"formula": "CO2", "space_group": "Pa-3", "share_of_atoms": 0.115, "formation_energy_eV_per_atom": -1.384, "structure_is_from": "the Materials Project"}, {"formula": "HCl", "space_group": "Cmc2_1", "share_of_atoms": 0.051, "formation_energy_eV_per_atom": -0.632, "structure_is_from": "the Materials Project"}], "energy_above_that_mixture_meV_per_atom": 298}, "measured": ["Measured at an unlisted temperature: a = 8.991 Å, b = 11.351 Å, c = 11.482 Å, α = 119.52°, β = 94.51° and γ = 90.23° (Liu et al., Acta Crystallographica E, 2015; COD 2240311). The relaxed volume is 5.1% smaller. In the measured cell, the relaxed fractional coordinates put every atom but H within 0.17 Å of its measured place, and every H within 0.71 Å. A measured place of H is often rough, above all where it was found with X-rays, which hardly see H and put it too near the atom that it is bonded to."], "notes_on_the_results": {"notes": ["DFT reaches this structure both by itself and after a learned potential has taken the relaxation's first steps. No distortion of lower symmetry was looked for, except any that an order of spins or orbitals brings, so the crystal may be unstable against one.", "Its volume ends 5% smaller than in the measured structure from which it began. The calculation leaves out thermal and zero-point expansion.", "The strongest bonds, judged by their lengths, form separate C₁₇H₁₁O₄NCl₆ groups, and the shortest contact between those is H–H at 2.26 Å. Between atoms other than H it is C–O at 2.92 Å.", "No moments survive from a start with parallel spins.", "The band gap is indirect, from a point near k = (−0.2, 0.24, 0.09) to the zone-boundary point k = (0, 0.5, −0.5). The least direct gap lies at the zone-boundary point k = (0, 0.5, −0.5). Here k is in the reciprocal axes of the conventional cell."]}, "run_times": {"relaxation_and_ground_state": ["The learned potential PET-MAD, first guess at the structure, which DFT may not use (78 atoms): 68 s on 4 vCPUs (AMD EPYC).", "r²SCAN+rVV10 single point, 2 runs (78 atoms, 12 k-points, spin-polarised): 12 to 36 s each on 16 vCPUs.", "r²SCAN+rVV10 relaxation, 3 runs (78 atoms): from 36 s (8 k-points, 13 steps) to 72 s (60 k-points, 2 steps) on 16 vCPUs (Intel Xeon), summing to 3.0 min.", "r²SCAN+rVV10 single point with band energies, 2 runs (78 atoms, 12 k-points): 29 s (bands at 38 k-points) and 64 s (bands at 37 k-points) on 16 vCPUs (Intel Xeon).", "Together these used 90 vCPU-minutes."]}}